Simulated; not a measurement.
{"stack_from_the_bottom_up": "Al-terminated CuAl2(110) | 4 atomic planes of W(110) | Al-terminated CuAl2(110)", "subject": "The electrical resistance and the adhesion of a thin crystalline layer between two conductors, as at the floor of a via in a chip's wiring.", "series": ["Conductors on both sides of 4 atomic planes of W(110) (what changes is the conductor, and with it the match of the lattices)", "Liners between two crystals of Al-terminated CuAl2(110) (what changes is the liner, which is one sheet, a film of about 1 nm, or a few such films)"], "method": {"structure": "Plane-wave PAW r²SCAN in our DFT code, at 0 K, with a smooth cutoff centred on 450 eV and no spin–orbit coupling. The slab has 196 atoms and 80 Å², with vacuum beyond it and a dipole correction. Its crystals share one plane lattice, at which each bulk was relaxed along the normal. Each lead's outer planes keep that bulk's spacing, and the upper ones move as one block. The rest was relaxed with 12 k-points in the plane and 0.2 eV of Gaussian smearing, without spin.", "search": "The learned potentials PET-MAD-XS and PET-MAD proposed forms, in 1,395 relaxations and short anneals. Those varied each crystal's translation and twin, and the number of each lead's atoms at its face (by whole formula units), which come from or go to its bulk. The first, independent searches ended 0.00 and 0.09 J/m² over PET-MAD's lowest, and others went on from their forms, so a lower one may well exist. r²SCAN relaxed 5 forms, and a further search followed. It held a compound lead's face at a fixed, higher count of atoms, in 4 separate runs on the same potentials, with 285 relaxations and anneals in all. Added atoms could reach further out by their own volume, but forms whose first layers mixed were set aside. One more start came from our earlier trials on this stack, with other seeds or settings. Searches like the first, with that room, went on from its lowest forms for 855 more. r²SCAN relaxed 15 new forms, and the lowest of all that kept both leads' crystals whole is given. The faces, their terminations and orientation, and the repeat were chosen, and not searched. The interfaces were kept sharp, so mixing and reaction weren't tried.", "resistance": "Landauer transmission at zero bias between two semi-infinite perfect crystals, from plane-wave PAW DFT in our DFT code, in r²SCAN, PBEsol and LAK (the meta-GGA of Lebeda, Aschebrock and Kümmel), all on one structure. The junction's potential comes from a slab of 316 atoms, with about 15 Å or more of each crystal, k-points that span 38 Å or more, a Gaussian smearing of 0.1 eV and no search for lower electronic states. Each crystal's potential comes from a bulk run of its own. The plane waves fade out smoothly around 450 eV in r²SCAN, 360 eV in PBEsol and 570 eV in LAK. The conductance per area, G, is averaged over the electrons' energies at 300 K, with the atoms at rest, and is summed over 62 inequivalent k-points in r²SCAN, on a fixed mesh of 12×10. With G₁ and G₂ the perfect crystals' ballistic conductances, the specific resistance is 1/G − (1/G₁ + 1/G₂)/2, a formula that takes the arriving electrons' directions to be randomised. 1 fΩ m² is 10⁻¹⁵ Ω m².", "adhesion": "The work of adhesion parts two materials. A bare lead is left with a perfect, pure face, for which any atoms come from or go to its bulk, and a film stays on its other side. The stack has the same layers from both ends, so only its upper side was parted. Each half keeps the stack's plane lattice, and was shaken and relaxed by r²SCAN, with no search for reconstructions. The energies are single points with 22 k-points and 0.15 eV of smearing, extrapolated to none, each with a search for lower electronic states, which tries other magnetic orders in r²SCAN only. PBEsol and RPBE use r²SCAN's structures, scaled evenly to their own mean volume of the two leads."}, "checks_and_errors": {"resistance": "This method missed its lab check. On sharp joins of 27 pairs of elemental metals, the main method differed from the resistances measured in cold, mostly sputtered multilayers by a factor of 1.8 on average, with 16 too high, and several off by over threefold. A magnet counted by a quarter of the sum of its two spins' resistances. Without the 4 pairs that mix most in those samples the mean factor was 1.6. Where two pairs' measurements differ by over 75%, it ordered them rightly 83% of the time. Through a layer of h-BN it was many orders of magnitude under the one measurement, whose transferred sheet may not have been in clean contact. We found no usable measurement for a conducting liner, a residue or a compound's join. As a second code, SIESTA with TBtrans repeated 88 of our smaller junctions in PBEsol, on the same structures and by the same formula. Of those, 53 had a liner or residue, and 81 were drawn at random. It gave no result on 2 more. It hadn't finished 2 more. Our DFT code's whole resistance differed from SIESTA's by a median 1.9%, and by at most 17%.", "adhesion": "Works of adhesion missed our lab check, on 12 similar pairs, nearly all with Cu. Clean cells at 0 K differed from the measurements, most of which were made hot, by 99% of their size on average (10 too high).", "our_tests_of_these_stacks": "In 12 stacks, longer leads with refined k-points moved the resistance by under 4%, but by 9% through graphene. In eight, denser k-points moved the work by under 1%. Relaxing 4 Å more of each lead moved the work by up to 3%, and the resistance by up to 4% in six joins and by 5, 9 and 21% through three crystalline films. In 11 such stacks drawn at random, a search of twice the effort from another seed found a form over 0.01 J/m² lower once, by 0.08 J/m². The match matters more: Mo(001) | TiN(001) | Mo(001) had about three times the resistance and twice the adhesion with Mo[100] along TiN[110], atom for atom, as with their cube axes aligned, at 8:9 cells. ", "limits": "The film has no vacancies or grain boundaries, and its atoms are at rest, so it lacks a real film's own resistivity, and its resistance needn't rise with its thickness. A real liner is often amorphous, off its formula or oxidised. A small repeat has no widely spaced misfit dislocations, and fixes the crystals' orientation and strain."}, "layers_in_r²SCAN": {"lower CuAl2": {"crystal": "θ phase", "surface_cells": 4, "principal_strains_in_the_plane_percent": [0.1, -1.5], "strain_along_the_normal_percent": 0.5}, "W": {"crystal": "bcc", "surface_cells": 11, "principal_strains_in_the_plane_percent": [3.0, -0.2], "height_from_its_lowest_atom_to_its_highest_A": 6.78, "mean_and_largest_distance_of_an_atom_from_its_crystal's_site_A": [0.03, 0.11], "least_angle_between_its_closest_rows_and_those_of_the_crystal_below_deg": 14}, "upper CuAl2": {"crystal": "θ phase", "surface_cells": 4, "principal_strains_in_the_plane_percent": [0.1, -1.5], "strain_along_the_normal_percent": 0.5, "least_angle_between_its_closest_rows_and_those_of_the_crystal_below_deg": 14}, "atoms_added_to_the_lower_and_the_upper_lead's_perfect_face": [12, 12]}, "resistance": {"by_method": {"r²SCAN": {"specific_resistance_fOhm_m2": 4.39, "conductance_per_fOhm_m2": 0.1813, "perfect_crystal's_ballistic_conductance_per_fOhm_m2": 0.888, "percent_of_channels_reflected": 79.6, "change_in_the_resistance_on_every_other_k_point_percent": -4.3}, "PBEsol": {"specific_resistance_fOhm_m2": 3.87, "conductance_per_fOhm_m2": 0.2014, "perfect_crystal's_ballistic_conductance_per_fOhm_m2": 0.912, "percent_of_channels_reflected": 77.9, "change_in_the_resistance_on_every_other_k_point_percent": -3.5}, "LAK": {"specific_resistance_fOhm_m2": 4.74, "conductance_per_fOhm_m2": 0.1701, "perfect_crystal's_ballistic_conductance_per_fOhm_m2": 0.875, "percent_of_channels_reflected": 80.6, "change_in_the_resistance_on_every_other_k_point_percent": -4.8}}, "range_across_methods_as_percent_of_their_mean": 20.1, "what_it_adds_to_a_via_of_10_by_10_nm_in_r²SCAN_ohm": 43.9}, "adhesion": {"W | upper CuAl2": {"work_of_adhesion_J_m2": {"r²SCAN": 3.98, "PBEsol": 4.04, "RPBE": 3.33}, "work_functions_of_the_parted_faces_in_r²SCAN_eV": {"lower half": 4.79, "upper half": 4.35}}}, "other_low_forms": [{"r²SCAN_energy_over_the_given_form_J_m2": 0.015, "r²SCAN_specific_resistance_fOhm_m2": 4.44, "doubts": ["Some of these results are doubtful; see the notes after them."], "notes_on_the_results": {"doubts": ["In r²SCAN: a crystal's potential in the slab strays from its bulk's by over 0.15 eV somewhere, so the slab may be too short."]}}], "with_copper_for_comparison": {"Cu(111) | 4 atomic planes of W(110) | Cu(111)": {"specific_resistance_fOhm_m2": {"r²SCAN": 2.45, "PBEsol": 2.19, "LAK": 2.83}, "work_of_adhesion_J_m2": {"r²SCAN": 3.83, "PBEsol": 4.04, "RPBE": 3.09}}}, "bonds_and_charges_in_r²SCAN": {"lower CuAl2 | W": {"spacing_of_the_two_first_layers_A": 2.14, "their_ranges_of_heights_A": [0.37, 0.17], "pairs_of_the_two_materials": {"Al-W": {"shortest_A": 2.54, "within_3.19_A": {"per_nm2": 42.3, "mean_A": 2.77}}, "Cu-W": {"shortest_A": 3.3, "within_3.32_A": {"per_nm2": 1.2, "mean_A": 3.3}}}, "atoms_at_the_interface": {"lower CuAl2": {"Al": {"atoms": 11}}, "W": {"W": {"atoms": 11}}}}, "W | upper CuAl2": {"spacing_of_the_two_first_layers_A": 2.14, "their_ranges_of_heights_A": [0.17, 0.37], "pairs_of_the_two_materials": {"W-Al": {"shortest_A": 2.54, "within_3.19_A": {"per_nm2": 42.3, "mean_A": 2.77}}, "W-Cu": {"shortest_A": 3.3, "within_3.32_A": {"per_nm2": 1.2, "mean_A": 3.3}}}, "atoms_at_the_interface": {"W": {"W": {"atoms": 11}}, "upper CuAl2": {"Al": {"atoms": 11}}}}, "the leads' deeper relaxed planes": {"lower CuAl2": {"Al": {"atoms": 16}, "Cu": {"atoms": 8}}, "upper CuAl2": {"Al": {"atoms": 16}, "Cu": {"atoms": 8}}}}, "notes": ["The given form has 12 atoms added to each lead's perfect face. That takes diffusion, so a real interface needn't reach it. ", "In r²SCAN, PBEsol and LAK: a crystal's potential in the slab strays from its bulk's by over 0.15 eV somewhere, so the slab may be too short.", "The first layer of a lead with added atoms, whose spacing is given, ends at the widest gap in height that begins within 1 Å of its outermost atom."], "structure": {"about": "The relaxed slab. Its first 28 atoms and its next 28 are perfect crystal, which the lower and the upper lead continue.", "cell_A": [[8.3158, 0.0, 0.0], [0.3201, 9.6617, 0.0], [0.0, 0.0, 47.0]], "atoms_A": [["Al", 5.549, 5.826, 10.765], ["Al", 5.389, 0.995, 10.765], ["Al", 1.311, 3.411, 10.765], ["Al", 1.471, 8.242, 10.765], ["Al", 2.804, 5.886, 9.415], ["Al", 2.644, 1.055, 9.415], ["Al", 6.882, 3.471, 9.415], ["Al", 7.042, 8.302, 9.415], ["Al", 4.217, 8.181, 9.415], ["Al", 4.057, 3.351, 9.415], ["Al", 8.295, 5.766, 9.415], ["Al", 8.135, 0.935, 9.415], ["Al", 1.471, 8.242, 8.066], ["Al", 1.311, 3.411, 8.066], ["Al", 5.549, 5.826, 8.066], ["Al", 5.389, 0.995, 8.066], ["Cu", 1.391, 5.826, 7.279], ["Cu", 1.231, 0.995, 7.279], ["Cu", 5.469, 3.411, 7.279], ["Cu", 5.629, 8.242, 7.279], ["Cu", 3.43, 4.618, 7.287], ["Cu", 3.59, 9.449, 7.287], ["Cu", 7.508, 2.203, 7.287], ["Cu", 7.668, 7.034, 7.287], ["Al", 3.51, 7.034, 6.5], ["Al", 3.35, 2.203, 6.5], ["Al", 7.588, 4.618, 6.5], ["Al", 7.748, 9.449, 6.5], ["Al", 7.028, 8.08, 36.39], ["Al", 6.868, 3.249, 36.39], ["Al", 2.63, 0.833, 36.39], ["Al", 2.79, 5.664, 36.39], ["Al", 4.282, 8.14, 37.74], ["Al", 4.122, 3.309, 37.74], ["Al", 8.2, 0.894, 37.74], ["Al", 8.36, 5.725, 37.74], ["Al", 5.375, 0.773, 37.74], ["Al", 5.535, 5.604, 37.74], ["Al", 1.297, 3.189, 37.74], ["Al", 1.457, 8.02, 37.74], ["Al", 2.63, 0.833, 39.089], ["Al", 2.79, 5.664, 39.089], ["Al", 6.868, 3.249, 39.089], ["Al", 7.028, 8.08, 39.089], ["Cu", 2.71, 3.249, 39.877], ["Cu", 2.87, 8.08, 39.877], ["Cu", 6.948, 5.664, 39.877], ["Cu", 6.787, 0.833, 39.877], ["Cu", 4.749, 2.041, 39.868], ["Cu", 4.909, 6.872, 39.868], ["Cu", 0.671, 4.457, 39.868], ["Cu", 0.831, 9.288, 39.868], ["Al", 4.989, 9.288, 40.655], ["Al", 4.829, 4.457, 40.655], ["Al", 0.591, 2.041, 40.655], ["Al", 0.751, 6.872, 40.655], ["W", 5.883, 5.65, 20.308], ["W", 5.017, 3.033, 20.232], ["W", 4.181, 0.4, 20.206], ["W", 3.652, 7.432, 20.188], ["W", 2.802, 4.741, 20.335], ["W", 1.98, 2.109, 20.266], ["W", 1.419, 9.151, 20.263], ["W", 0.594, 6.481, 20.357], ["W", 8.081, 3.873, 20.294], ["W", 7.241, 1.249, 20.253], ["W", 6.728, 8.281, 20.259], ["W", 7.387, 6.074, 22.507], ["W", 6.549, 3.426, 22.468], ["W", 5.707, 0.805, 22.459], ["W", 5.177, 7.848, 22.449], ["W", 4.347, 5.209, 22.474], ["W", 3.499, 2.553, 22.465], ["W", 2.974, 9.586, 22.454], ["W", 2.145, 6.965, 22.476], ["W", 1.283, 4.301, 22.497], ["W", 0.44, 1.67, 22.474], ["W", 8.236, 8.708, 22.489], ["W", 0.602, 6.52, 24.69], ["W", 8.071, 3.864, 24.681], ["W", 7.24, 1.225, 24.706], ["W", 6.71, 8.268, 24.695], ["W", 5.869, 5.647, 24.686], ["W", 5.03, 2.999, 24.647], ["W", 4.181, 0.365, 24.666], ["W", 3.662, 7.403, 24.68], ["W", 2.818, 4.772, 24.658], ["W", 1.956, 2.108, 24.678], ["W", 1.448, 9.149, 24.701], ["W", 2.121, 6.964, 26.889], ["W", 1.3, 4.332, 26.82], ["W", 0.449, 1.641, 26.966], ["W", 8.236, 8.673, 26.949], ["W", 7.4, 6.04, 26.922], ["W", 6.535, 3.424, 26.847], ["W", 5.688, 0.792, 26.896], ["W", 5.176, 7.825, 26.902], ["W", 4.336, 5.201, 26.861], ["W", 3.507, 2.592, 26.798], ["W", 3.003, 9.584, 26.892], ["Al", 1.711, 7.277, 18.219], ["Al", 5.602, 5.82, 16.137], ["Al", 7.322, 6.543, 18.214], ["Cu", 1.419, 5.868, 15.92], ["Cu", 7.472, 2.162, 15.988], ["Cu", 1.322, 3.412, 16.044], ["Cu", 3.617, 7.219, 16.896], ["Cu", 5.407, 0.903, 15.725], ["Cu", 1.462, 8.283, 15.959], ["Cu", 5.436, 3.347, 15.989], ["Al", 3.341, 2.205, 15.067], ["Al", 3.436, 7.008, 14.592], ["Al", 7.674, 4.554, 15.032], ["Al", 7.777, 9.427, 14.958], ["Al", 0.588, 2.241, 13.755], ["Al", 0.73, 7.053, 13.69], ["Al", 4.82, 4.585, 13.704], ["Al", 4.977, 9.502, 13.586], ["Al", 2.042, 4.572, 13.737], ["Al", 2.146, 9.446, 13.668], ["Al", 6.253, 6.916, 13.594], ["Al", 6.14, 2.187, 13.701], ["Al", 7.571, 4.605, 12.351], ["Al", 7.772, 9.449, 12.296], ["Al", 3.511, 7.032, 12.057], ["Al", 3.343, 2.219, 12.376], ["Cu", 7.679, 7.024, 11.537], ["Cu", 7.508, 2.209, 11.556], ["Cu", 3.589, 9.479, 11.517], ["Cu", 3.416, 4.588, 11.539], ["Cu", 1.372, 5.792, 11.565], ["Cu", 1.234, 1.02, 11.567], ["Cu", 5.651, 8.257, 11.521], ["Cu", 5.464, 3.406, 11.561], ["Cu", 1.236, 1.006, 15.953], ["Al", 3.289, 2.906, 18.027], ["Al", 0.407, 2.109, 18.138], ["Al", 5.254, 8.486, 18.065], ["Cu", 7.665, 7.034, 15.813], ["Cu", 3.448, 4.656, 15.958], ["Cu", 3.59, 9.434, 15.726], ["Al", 1.199, 4.691, 18.188], ["Al", 2.481, 0.126, 18.078], ["Al", 5.661, 1.429, 18.071], ["Al", 8.11, 9.223, 17.945], ["Al", 4.191, 5.413, 18.316], ["Al", 6.55, 3.93, 18.134], ["Cu", 5.584, 8.168, 15.605], ["Al", 2.39, 1.797, 28.936], ["Al", 6.816, 3.253, 31.017], ["Al", 5.094, 2.531, 28.941], ["Cu", 2.683, 3.205, 31.234], ["Cu", 4.946, 6.911, 31.166], ["Cu", 2.78, 5.662, 31.111], ["Cu", 0.485, 1.854, 30.259], ["Cu", 7.011, 8.171, 31.43], ["Cu", 2.64, 0.791, 31.195], ["Cu", 6.982, 5.726, 31.166], ["Al", 0.762, 6.868, 32.088], ["Al", 0.666, 2.066, 32.564], ["Al", 4.744, 4.52, 32.123], ["Al", 4.961, 9.308, 32.197], ["Al", 3.513, 6.833, 33.399], ["Al", 3.372, 2.021, 33.464], ["Al", 7.598, 4.489, 33.451], ["Al", 7.761, 9.234, 33.569], ["Al", 2.059, 4.502, 33.418], ["Al", 2.276, 9.29, 33.487], ["Al", 6.164, 2.159, 33.561], ["Al", 6.277, 6.887, 33.455], ["Al", 4.845, 4.47, 34.804], ["Al", 4.964, 9.288, 34.858], ["Al", 0.589, 2.043, 35.098], ["Al", 0.758, 6.856, 34.779], ["Cu", 4.738, 2.051, 35.618], ["Cu", 4.909, 6.865, 35.599], ["Cu", 0.832, 9.258, 35.639], ["Cu", 0.685, 4.487, 35.617], ["Cu", 2.729, 3.283, 35.59], ["Cu", 2.867, 8.055, 35.588], ["Cu", 6.766, 0.817, 35.634], ["Cu", 6.953, 5.669, 35.594], ["Cu", 2.866, 8.068, 31.202], ["Al", 0.812, 6.168, 29.128], ["Al", 3.693, 6.965, 29.017], ["Al", 7.163, 0.59, 29.089], ["Cu", 4.752, 2.039, 31.341], ["Cu", 0.654, 4.417, 31.197], ["Cu", 0.832, 9.301, 31.429], ["Al", 2.902, 4.383, 28.967], ["Al", 1.62, 8.948, 29.077], ["Al", 6.757, 7.645, 29.084], ["Al", 4.627, 9.512, 29.21], ["Al", 8.226, 3.66, 28.838], ["Al", 5.867, 5.144, 29.021], ["Cu", 6.834, 0.905, 31.55]]}, "run_times": ["r²SCAN relaxation of a bulk crystal, in our DFT code, 2 runs (6 atoms): 8 to 13 s each on 16 vCPUs (AMD EPYC).", "r²SCAN relaxation of a bulk crystal, in our DFT code (1 atoms): 5 s on 8 vCPUs (AMD EPYC).", "r²SCAN relaxation of the bulk crystals on their common plane lattice, in our DFT code (6 atoms): 217 s on 16 vCPUs (Intel Xeon).", "search for the stack's forms with the learned potentials PET-MAD-XS and PET-MAD, 6 runs (184 to 196 atoms): 793 to 3,897 s each on 16 vCPUs (AMD EPYC).", "r²SCAN relaxation of the stack, in our DFT code, 5 runs (184 atoms): 556 to 1,596 s each on 32 vCPUs (AMD EPYC 9755, Intel Xeon).", "r²SCAN single point of a strained bulk crystal, in our DFT code, 2 runs (6 atoms): 63 to 115 s each on 16 vCPUs (AMD EPYC, Intel Xeon).", "search at one count of a lead's atoms with the learned potentials PET-MAD-XS and PET-MAD, 4 runs (190 to 199 atoms): 728 to 1,328 s each on 16 vCPUs (AMD EPYC, Intel Xeon).", "r²SCAN relaxation of the stack, in our DFT code, 15 runs (190 to 196 atoms): 20 to 150 s each on one H100.", "r²SCAN single point, in our DFT code, 5 runs (120 to 196 atoms): 58 to 94 s each on one H100.", "r²SCAN relaxation of one of the parted halves, in our DFT code, 2 runs (64 to 120 atoms): 18 s each on one H100.", "PBEsol relaxation of a bulk crystal, in our DFT code, 2 runs (6 atoms): 15 s each on 16 vCPUs (AMD EPYC).", "PBEsol single point, in our DFT code, 3 runs (120 to 196 atoms): 33 to 48 s each on one H100.", "RPBE relaxation of a bulk crystal, in our DFT code, 2 runs (6 atoms): 14 to 29 s each on 16 vCPUs (AMD EPYC).", "RPBE single point, in our DFT code, 3 runs (120 to 196 atoms): 32 to 47 s each on one H100.", "r²SCAN single point, in our DFT code (64 atoms): 826 s on 16 vCPUs (AMD EPYC 9755).", "PBEsol single point, in our DFT code (64 atoms): 357 s on 16 vCPUs (AMD EPYC 9755).", "RPBE single point, in our DFT code (64 atoms): 256 s on 16 vCPUs (AMD EPYC).", "PBEsol single point of a strained bulk crystal, in our DFT code, 2 runs (6 atoms): 32 to 51 s each on 16 vCPUs (AMD EPYC).", "RPBE single point of a strained bulk crystal, in our DFT code, 2 runs (6 atoms): 73 to 90 s each on 16 vCPUs (Intel Xeon).", "r²SCAN transmission in our DFT code, 3 runs (304 to 316 atoms): 99 to 132 s each on one H100.", "PBEsol transmission in our DFT code, 2 runs (304 to 316 atoms): 74 to 85 s each on one H100.", "LAK transmission in our DFT code, 2 runs (304 to 316 atoms): 143 to 153 s each on one H100."]}